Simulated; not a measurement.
{"formula": "ZrWMo", "space_group": "Imma", "property": "surface energy and work function", "of": {"face": "(0 1 1)", "terminations": ["Zr, with W at 0.55 Å beneath it as cut", "WMo2, with Zr at 1.65 Å beneath it as cut"]}, "method": {"name": "r²SCAN on a slab", "program": "dft", "known_error": "In our r²SCAN tests, work functions were 0.2 eV too low on average and up to 0.7 (37 faces of 16 crystals), and five elements' mean surface energies within 21% of measurement; compounds' are untested."}, "notes": ["The surface stress is rough: in our test on one face of a metal, it went from 0.8 to 1.9 N/m with the mesh and the thickness.", "The cut breaks 24.0 Zr–Mo (3.15 to 3.16 Å), 12.0 Zr–W (3.15 to 3.16 Å), 8.0 W–Mo (2.69 Å), 4.0 W–W (2.70 Å) and 4.0 Zr–Zr (3.31 Å) bonds per nm², for the two new faces together.", "The slab's two sides differ, so its energy and stress are their means, and any pair of numbers is in the order of the terminations.", "The slab is bare and stoichiometric. A learned potential (PET-OMat) chose its cut and starting positions, from which r²SCAN relaxed it, with its middle held. A reconstruction may have been missed, and no other thickness was tried.", "The values leave out spin–orbit coupling."], "structure": {"cell": {"a": 5.362, "b": 5.405, "c": 7.611}, "sites": [["Zr", "4e", 0, 0.25, 0.625], ["W", "4a", 0, 0, 0], ["Mo", "4c", 0.25, 0.25, 0.25]], "relaxed_in": "r²SCAN", "starting_structure": "a calculated one from the Materials Project", "slab": {"atoms": 24, "thickness_A": 17.6, "surface_cell": {"a": 5.36, "b": 5.38, "gamma": 60.1}}}, "values": {"mean_surface_energy_J_per_m2": 3.04, "work_function_eV": [3.45, 4.73], "mean_tensile_surface_stress_averaged_over_directions_N_per_m": 2.3, "outer_atoms_move_out_from_slab_middle_A": [{"Zr": -0.15}, {"W": -0.17, "Mo": -0.07}]}, "ground_state": {"method": "r²SCAN", "program": "dft", "energy_above_hull_meV_per_atom": 4, "magnetic_order": "none"}, "notes_on_the_results": {"notes": ["Another cut of this face gives 3.14 J/m²."]}, "run_times": {"this_property": ["The learned potential PET-OMat, first guess at the structure, which DFT may not use (6 atoms): 5 s on 4 vCPUs (AMD EPYC).", "The learned potential PET-OMat, screening and relaxations of candidate slabs, 3 runs (at most 112 atoms): from 39 s (1 face) to 2.0 min (12 faces) on 16 vCPUs, summing to 3.5 min.", "r²SCAN relaxation in a fixed cell, 6 runs (cell with vacuum): from 57 s (48 atoms, 28 k-points, 6 steps) to 3.8 min (24 atoms, 49 k-points, 6 steps) on 16 vCPUs, summing to 13 min.", "r²SCAN single point, 10 runs: from 24 s (6 atoms, 1,815 k-points) to 2.8 min (48 atoms, 66 k-points, cell with vacuum) on 16 vCPUs, summing to 12 min.", "r²SCAN single point (48 atoms, 66 k-points, cell with vacuum): 6 s on one H100 GPU.", "r²SCAN single point (12 atoms, 900 k-points): 84 s on 4 vCPUs (Intel Xeon Platinum 8488C).", "Together these used 7.7 vCPU-hours and 6 s of an H100.", "These runs were for 6 cuts of its faces together."]}}